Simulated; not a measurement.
{"formula": "V4Al23", "space_group": "P6_3/mmc", "property": "surface energy and work function", "of": {"face": "(0 0 0 1)", "terminations": ["3 Al, with V at 0.50 Å beneath it as cut", "4 Al, with 3 Al at 0.84 Å beneath it as cut"]}, "method": {"name": "r²SCAN on a slab", "program": "dft", "known_error": "In our r²SCAN tests, work functions were 0.2 eV too low on average and up to 0.7 (37 faces of 16 crystals), and five elements' mean surface energies within 21% of measurement; compounds' are untested."}, "notes": ["The surface stress is rough: in our test on one face of a metal, it went from 0.8 to 1.9 N/m with the mesh and the thickness.", "The cut breaks 35.8 Al–Al (2.72 to 2.94 Å) and 6.0 V–Al (2.57 Å) bonds per nm², for the two new faces together.", "The slab's two sides differ, so its energy and stress are their means, and any pair of numbers is in the order of the terminations.", "The slab is bare and stoichiometric. A learned potential (PET-OMat) chose its cut and starting positions, from which r²SCAN relaxed it, with its middle held. A reconstruction may have been missed, and no other thickness was tried."], "structure": {"cell": {"a": 7.621, "c": 16.919}, "sites": [["V", "2a", 0, 0, 0], ["V", "6h", 0.2197, 0.4394, 0.25], ["Al", "4f", "1/3", "2/3", 0.1151], ["Al", "6h", 0.874, 0.748, 0.25], ["Al", "12k", 0.1249, 0.2498, 0.1167], ["Al", "12k", 0.2102, 0.4204, 0.5297], ["Al", "12k", 0.459, 0.918, 0.6662]], "relaxed_in": "r²SCAN", "starting_structure": "a calculated one from the Materials Project", "slab": {"atoms": 54, "thickness_A": 16.9, "surface_cell": {"a": 7.62, "b": 7.62, "gamma": 120.0}}}, "values": {"mean_surface_energy_J_per_m2": 1.31, "work_function_eV": [4.3, 4.43], "mean_tensile_surface_stress_averaged_over_directions_N_per_m": 2.7, "outer_atoms_move_out_from_slab_middle_A": [{"Al": -0.04}, {"Al": 0.08}]}, "ground_state": {"method": "r²SCAN", "program": "dft", "energy_above_hull_meV_per_atom": 21, "magnetic_order": "none"}, "notes_on_the_results": {"notes": ["Another cut of this face gives 1.36 J/m², as the mean of its two sides."]}, "run_times": {"this_property": ["The learned potential PET-OMat, first guess at the structure, which DFT may not use (54 atoms): 7 s on 4 vCPUs (Intel Xeon).", "The learned potential PET-OMat, screening and relaxations of candidate slabs, 4 runs: from 89 s (at most 112 atoms, 1 face) to 3.2 min (at most 200 atoms, 4 faces) on 16 vCPUs, summing to 9.6 min.", "r²SCAN relaxation in a fixed cell, 5 runs (cell with vacuum): from 53 s (54 atoms, 25 k-points, 4 steps) to 29 min (108 atoms, 10 k-points, 7 steps) on 16 vCPUs, summing to 72 min.", "r²SCAN single point, 9 runs: from 17 s (54 atoms, 256 k-points) to 9.4 min (108 atoms, 24 k-points, cell with vacuum) on 16 vCPUs, summing to 39 min.", "Together these used 32 vCPU-hours.", "These runs were for 5 cuts of its faces together."]}}